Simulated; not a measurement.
{"title": "The residual resistivity of Al (fcc) with Zr on sites of Al, 2.9 for each 100 of all its sites", "composition, at.%": {"Al": 97.1, "Zr": 2.9}, "the perfect crystal": "Al (fcc), Fm-3m (225)", "series": ["The residual resistivity of Al (fcc) with Zr on sites of Al", "The residual resistivity of Al (fcc) with defects, about 3 for each 100 of all the crystal's sites", "The residual resistivity of metals with Zr on sites of the host, about 3 for each 100 of all the crystal's sites"], "method": "The Kubo–Greenwood formula, summed by our own script on the levels and velocities of plane-wave PAW DFT in VASP 6.6.1, in r²SCAN, PBEsol and LDA, all on structures that PBEsol relaxed at 400 eV on 2×2×2 k-points. Each method has one self-consistent run on each cell, on 8 other inequivalent k-points, at 400 eV, with a Gaussian smearing of 0.1 eV and the PBE PAW datasets Al and Zr_sv. The runs have no spin, and no moments were tried. A periodic cell conducts perfectly by itself, so each one's conductivity, as a mean over directions, was summed with an added scattering rate η of 0.1 to 0.5 eV (a Lorentzian's half width), and fitted to 1/(ρ + aη) + cη. The result is the cells' mean ρ, and the extrapolation is our own. The atoms are at rest, so it leaves out phonons, as well as grain boundaries, surfaces, spin–orbit coupling and localisation beyond the cell.", "structures found by": "Three supercells of different shapes each had 208 Al sites. In each, 6 random Al atoms were replaced by Zr. Each cell was shaken and relaxed on the learned potential PET-MAD, and PBEsol then relaxed its atoms and its cell. The disorder is frozen in, and wasn't annealed. We didn't calculate whether the crystal would hold so much, or would hold it in this form, so a real film may instead have other defects, clusters or a second phase.", "our tests": "We compared about 680 of our results with about 3 defects for each 100 sites, in PBEsol, with the dilute limit by another method and program, which they needn't match exactly. In hosts with ample carriers, about 530 defects with no spin gave a median of 0.99 times that limit, with four fifths between 0.78 and 1.22 times, and all between 0.3 and 2.5. Another 70 weak scatterers, whose limit is under 5 µΩ·cm, gave 0.8 to 2.3 times, and 34 that were run with spin 0.2 to 1.9. In semimetals and other hosts with few carriers, 46 gave 0.1 to 3.3 times. That leaves out the cases that we call unresolved and ten whose guests lay in another place, and no larger amount was compared. The functionals share these errors, so their spread is no bound on them.", "lab check": "This method narrowly passed its lab check on crystals. r²SCAN (or PBEsol, for three with moments) was off by a factor of 1.32 on average, where our limit for passing is 1.35, against the measured residual resistivities of 21 crystals with 2 to 26% of vacancies or solutes. It gave 0.6 to 1.3 times the measured value, but 3.5 times for one nitride whose perfect crystal is unstable. It put in the right order all ten pairs that differ only in amount, and whose measured values differ by over 20%. None had interstitials or exchanged atoms, and none was of NiAl, TiN, Ru, Mo, Rh or Ir.", "results": {"r²SCAN": {"the residual resistivity, in µΩ·cm": 14.8, "the same from each cell alone, µΩ·cm": [14.8, 14.8, 15.0], "the same from η of 0.2 to 0.6 eV, µΩ·cm": 15.6, "the same for the perfect crystal, which should give zero, µΩ·cm": 0.0, "states at the Fermi level, per eV and atom": 0.4, "the perfect crystal's states there": 0.41}, "PBEsol": {"the residual resistivity, in µΩ·cm": 14.5, "the same from each cell alone, µΩ·cm": [14.5, 14.0, 14.9], "the same from η of 0.2 to 0.6 eV, µΩ·cm": 15.3, "the same for the perfect crystal, which should give zero, µΩ·cm": 0.1, "states at the Fermi level, per eV and atom": 0.42, "the perfect crystal's states there": 0.43}, "LDA": {"the residual resistivity, in µΩ·cm": 14.4, "the same from each cell alone, µΩ·cm": [14.3, 13.8, 14.9], "the same from η of 0.2 to 0.6 eV, µΩ·cm": 15.1, "the same for the perfect crystal, which should give zero, µΩ·cm": 0.1, "states at the Fermi level, per eV and atom": 0.42, "the perfect crystal's states there": 0.42}}, "the methods' range, as % of their mean": 3, "the resistivity over the number of defects for each 100 of all the sites, µΩ·cm": {"r²SCAN": 5.1, "PBEsol": 5.0, "LDA": 5.0}, "each element's rough share of the states at the Fermi level within the atoms' spheres, in r²SCAN, %": {"Al": 82, "Zr": 18}, "the relaxed cells, in PBEsol": {"density, g/cm³": 2.92, "the perfect crystal's density, g/cm³": 2.76, "swelling over the perfect crystal with as many sites, % by volume (unsure by 0.5 points or more)": 1.1, "the largest principal strain of any cell against the perfect crystal, at equal volumes, % (unsure by up to 2 points)": 0.6, "rms move of the atoms from their sites, Å": 0.04, "shortest and typical distance from an atom of the first element to the nearest of the second, Å": {"Zr–Zr": [2.94, 4.5], "Zr–Al": [2.82, 2.84], "Al–Al": [2.77, 2.82]}}, "the first cell": {"vectors, Å": [[4.045, -10.065, 10.062], [4.037, -8.079, -12.098], [14.136, 6.043, 0.012]], "atoms, Å": [["Al", 18.16, -4.0, -10.09], ["Al", 18.18, -6.06, -8.02], ["Al", 18.18, -8.07, -6.05], ["Al", 16.15, -12.1, -4.03], ["Al", 18.17, -10.08, -4.05], ["Al", 20.19, -8.07, -4.04], ["Al", 16.15, -14.1, -2.01], ["Al", 18.15, -12.08, -2.02], ["Al", 20.18, -10.07, -2.04], ["Al", 12.09, -6.06, -10.03], ["Al", 14.1, -4.04, -10.07], ["Al", 16.11, -2.01, -10.09], ["Al", 10.11, -10.1, -8.07], ["Al", 12.11, -8.08, -8.07], ["Al", 14.13, -6.06, -8.04], ["Al", 16.14, -4.04, -8.04], ["Al", 10.1, -12.09, -6.06], ["Al", 12.13, -10.08, -6.07], ["Al", 14.14, -8.07, -6.04], ["Al", 16.16, -6.07, -6.02], ["Al", 18.15, -4.06, -6.03], ["Al", 10.09, -14.09, -4.05], ["Al", 12.12, -12.08, -4.04], ["Al", 14.14, -10.08, -4.04], ["Al", 16.15, -8.08, -4.02], ["Al", 18.17, -6.08, -4.02], ["Al", 10.01, -16.07, -2.03], ["Al", 12.11, -14.11, -2.03], ["Al", 14.14, -12.08, -2.04], ["Al", 16.15, -10.08, -2.02], ["Al", 18.17, -8.07, -2.02], ["Al", 16.14, -12.09, 0.0], ["Al", 18.16, -10.06, -0.02], ["Al", 20.2, -8.05, -0.02], ["Al", 6.0, -8.03, -10.04], ["Al", 8.05, -5.99, -10.03], ["Al", 10.09, -4.03, -10.07], ["Al", 6.04, -10.1, -8.02], ["Al", 8.07, -8.08, -8.06], ["Al", 10.06, -6.06, -8.03], ["Al", 12.11, -4.05, -8.04], ["Al", 14.13, -2.02, -8.07], ["Al", 16.15, -0.01, -8.06], ["Al", 6.08, -12.11, -6.04], ["Al", 8.08, -10.09, -6.04], ["Al", 10.09, -8.09, -6.05], ["Al", 12.11, -6.08, -6.04], ["Al", 14.14, -4.07, -6.03], ["Al", 16.15, -2.07, -6.06], ["Al", 8.08, -12.1, -4.03], ["Al", 10.1, -10.08, -4.03], ["Al", 12.12, -8.07, -4.04], ["Al", 14.13, -6.07, -4.01], ["Al", 16.15, -4.06, -4.01], ["Al", 8.07, -14.1, -2.03], ["Al", 10.11, -12.09, -2.03], ["Al", 12.12, -10.07, -2.03], ["Al", 14.14, -8.07, -2.02], ["Al", 16.15, -6.07, -2.0], ["Al", 18.17, -4.06, -2.02], ["Al", 8.04, -16.11, -0.03], ["Al", 10.09, -14.08, -0.01], ["Al", 12.12, -12.08, -0.02], ["Al", 14.14, -10.07, -0.02], ["Al", 16.16, -8.07, 0.0], ["Al", 18.17, -6.05, 0.01], ["Al", 14.14, -12.09, 2.01], ["Al", 16.16, -10.08, 2.0], ["Al", 18.19, -8.07, 2.0], ["Al", 4.01, -8.07, -8.08], ["Al", 6.06, -6.05, -8.04], ["Al", 8.07, -4.02, -8.04], ["Al", 6.07, -8.07, -6.04], ["Al", 8.08, -6.04, -6.02], ["Al", 10.1, -4.04, -6.04], ["Al", 12.11, -2.03, -6.04], ["Al", 14.11, -0.02, -6.06], ["Al", 6.07, -10.09, -4.03], ["Al", 8.09, -8.07, -4.01], ["Al", 10.11, -6.06, -4.03], ["Al", 12.13, -4.05, -4.04], ["Al", 14.12, -2.05, -4.04], ["Al", 6.06, -12.09, -2.03], ["Al", 8.08, -10.09, -2.02], ["Al", 10.11, -8.07, -2.02], ["Al", 12.13, -6.05, -2.02], ["Al", 14.14, -4.05, -2.02], ["Al", 16.15, -2.06, -1.99], ["Al", 8.08, -12.08, -0.02], ["Al", 10.11, -10.08, -0.01], ["Al", 12.12, -8.06, -0.02], ["Al", 14.14, -6.05, 0.0], ["Al", 16.16, -4.05, 0.01], ["Al", 8.08, -14.11, 1.99], ["Al", 10.1, -12.1, 2.01], ["Al", 12.12, -10.08, 1.99], ["Al", 14.14, -8.07, 1.99], ["Al", 16.17, -6.06, 2.02], ["Al", 18.18, -4.05, 2.02], ["Al", 14.12, -10.07, 4.01], ["Al", 16.17, -8.07, 4.0], ["Al", 18.19, -6.05, 4.04], ["Al", 4.06, -6.08, -6.07], ["Al", 6.07, -4.04, -6.03], ["Al", 8.08, -2.02, -6.04], ["Al", 4.05, -8.11, -4.05], ["Al", 6.07, -6.06, -4.02], ["Al", 8.1, -4.03, -4.01], ["Al", 10.09, -2.03, -4.03], ["Al", 12.11, -0.01, -4.05], ["Al", 14.15, 2.02, -4.04], ["Al", 6.06, -8.08, -2.02], ["Al", 8.09, -6.05, -2.0], ["Al", 10.13, -4.05, -2.02], ["Al", 12.13, -2.02, -2.04], ["Al", 14.14, 0.0, -2.0], ["Al", 6.06, -10.08, -0.02], ["Al", 8.08, -8.07, 0.0], ["Al", 10.1, -6.06, 0.0], ["Al", 12.14, -4.04, -0.02], ["Al", 14.15, -2.03, 0.01], ["Al", 16.18, -0.05, 0.03], ["Al", 6.07, -12.09, 1.99], ["Al", 8.09, -10.08, 2.0], ["Al", 10.1, -8.06, 1.99], ["Al", 12.12, -6.06, 1.99], ["Al", 14.14, -4.05, 2.01], ["Al", 16.17, -2.05, 2.04], ["Al", 8.09, -12.09, 4.02], ["Al", 10.1, -10.07, 4.01], ["Al", 12.11, -8.07, 4.0], ["Al", 14.13, -6.05, 4.0], ["Al", 16.16, -4.05, 4.04], ["Al", 14.15, -8.05, 5.98], ["Al", 16.16, -6.05, 6.02], ["Al", 18.18, -4.02, 6.05], ["Al", 6.09, -14.09, 4.01], ["Al", 4.05, -4.04, -4.02], ["Al", 6.09, -2.02, -4.03], ["Al", 8.09, -0.01, -4.04], ["Al", 4.05, -6.1, -2.02], ["Al", 6.1, -4.07, -2.01], ["Al", 8.11, -2.03, -2.0], ["Al", 10.13, -0.01, -2.03], ["Al", 12.12, 2.0, -2.06], ["Al", 14.11, 4.03, -2.02], ["Al", 4.03, -8.1, 0.0], ["Al", 6.07, -6.08, 0.0], ["Al", 8.11, -4.03, 0.0], ["Al", 10.15, -2.02, -0.01], ["Al", 12.16, -0.01, -0.03], ["Al", 14.15, 2.01, -0.04], ["Al", 6.07, -8.08, 2.01], ["Al", 8.08, -6.05, 2.0], ["Al", 10.11, -4.04, 2.01], ["Al", 12.13, -2.04, 2.0], ["Al", 14.16, -0.03, 2.03], ["Al", 6.08, -10.08, 4.01], ["Al", 8.08, -8.05, 4.01], ["Al", 10.11, -6.06, 4.01], ["Al", 12.12, -4.04, 4.02], ["Al", 14.15, -2.02, 4.02], ["Al", 16.17, -0.02, 4.04], ["Al", 6.07, -12.06, 6.04], ["Al", 8.09, -10.05, 6.03], ["Al", 10.08, -8.05, 6.02], ["Al", 12.12, -6.01, 6.0], ["Al", 14.13, -4.01, 6.04], ["Al", 16.15, -2.01, 6.03], ["Al", 14.17, -6.01, 8.03], ["Al", 16.14, -4.01, 8.04], ["Al", 2.03, -4.06, -2.02], ["Al", 6.08, 0.04, -1.99], ["Al", 4.05, -4.14, -0.01], ["Al", 6.13, -1.99, 0.03], ["Al", 8.11, 0.0, 0.01], ["Al", 10.11, 2.02, 0.0], ["Al", 12.1, 4.04, -0.03], ["Al", 4.06, -6.09, 2.04], ["Al", 6.1, -4.05, 2.01], ["Al", 8.12, -2.0, 2.01], ["Al", 10.11, 0.0, 2.03], ["Al", 4.05, -8.09, 4.04], ["Al", 6.07, -6.05, 4.02], ["Al", 8.1, -4.02, 4.02], ["Al", 10.12, -2.01, 4.02], ["Al", 12.13, -0.02, 4.05], ["Al", 6.06, -8.04, 6.03], ["Al", 8.08, -6.01, 6.02], ["Al", 10.1, -4.01, 6.05], ["Al", 12.12, -2.01, 6.05], ["Al", 6.01, -10.04, 8.04], ["Al", 8.05, -7.99, 8.03], ["Al", 10.09, -6.0, 8.05], ["Al", 1.94, -2.01, -0.01], ["Al", 6.09, 2.05, 0.02], ["Al", 1.99, -4.09, 2.03], ["Al", 6.06, 0.02, 2.03], ["Al", 4.05, -4.06, 4.04], ["Al", 4.04, -6.05, 6.05], ["Al", 4.01, -8.05, 8.04], ["Al", 22.17, -12.1, -2.03], ["Zr", 16.16, -0.05, -4.04], ["Zr", 12.16, -8.02, 8.03], ["Zr", 4.07, -2.02, -1.96], ["Zr", 12.15, 2.02, 2.01], ["Zr", 3.98, 0.13, 0.03], ["Zr", 4.0, -2.07, 2.0]]}, "run_times": ["relaxations with the learned potential PET-MAD, and not DFT, 4 runs (208 atoms): 38 to 57 s each on 4 vCPUs (AMD EPYC).", "PBEsol relaxation, in VASP, 4 runs (208 atoms): 243 to 1,095 s each on 32 vCPUs (AMD EPYC, Intel Xeon).", "r²SCAN single point with optical matrix elements, in VASP, 6 runs (208 atoms): 614 to 2,477 s each on 32 vCPUs (AMD EPYC, Intel Xeon).", "PBEsol single point with optical matrix elements, in VASP, 6 runs (208 atoms): 307 to 1,115 s each on 32 vCPUs (AMD EPYC, Intel Xeon).", "LDA single point with optical matrix elements, in VASP, 6 runs (208 atoms): 200 to 846 s each on 32 vCPUs (AMD EPYC, Intel Xeon)."]}